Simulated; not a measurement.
{"formula": "CePd2P2", "space_group": "I4/mmm", "property": "magnetic ground state among collinear orders", "method": {"name": "r²SCAN", "program": "dft", "known_error": "On compounds of Ce, Yb and the actinides in our tests, it told rightly whether a magnet has a net moment or is an antiferromagnet in 29 of 41, and gave moments to 30 of 43 that have no magnetic order. Its competing phases and elements may have used any of our builds. Put on one zero, their energies agreed within 0.13 meV per atom in nine of ten, but about one magnetic run in fifty ended in another state."}, "notes": ["The moments are spins alone, and a site's is that within a sphere whose radius is about 0.4 of its atom's shortest bond.", "The polarisation is averaged over about 0.1 eV.", "r²SCAN leaves the 4f electron of trivalent Ce at the Fermi level, which can make an insulator a metal. A partly filled 4f shell has several states in r²SCAN, and a calculation can end in one that is up to 0.1 eV per atom above the lowest.", "r²SCAN can give a metal moments that are too large, or that the real one lacks, and can choose the wrong order.", "The moment on Ce is the spin alone, without the orbital moment, which opposes the spin and is usually larger."], "caution": "Some of these results are doubtful; see the notes after them.", "structure": {"cell": {"a": 4.13, "c": 10.057}, "sites": [["Ce", "2a", 0, 0, 0], ["Pd", "4d", 0, 0.5, 0.25], ["P", "4e", 0, 0, 0.3884]], "relaxed_in": "r²SCAN", "starting_structure": "a calculated one from the Materials Project"}, "values": {"magnetic_order": "ferromagnetic", "kind_of_order_is_decided_in_this_method": false, "net_moment_μB_per_formula_unit": 0.86, "magnetisation_T": 0.12, "site_moments_μB": {"Ce": 0.86}, "spin_polarisation_at_fermi_level_percent": 21, "list_of_orders": [{"order": "spins opposed in all of the Ce–Ce pairs at 4.13 Å and half at 5.82 Å", "energy_meV_per_magnetic_atom": -1.6}, {"order": "spins opposed in half of the Ce–Ce pairs at 4.13 Å and half at 5.82 Å", "energy_meV_per_magnetic_atom": -0.4}, {"order": "parallel spins", "energy_meV_per_magnetic_atom": 0}, {"order": "spins opposed in none of the Ce–Ce pairs at 4.13 Å and all at 5.82 Å", "energy_meV_per_magnetic_atom": 0.2}]}, "measured": ["Measured: saturation moment per atom 0.386 μB (ThCr2Si2-type tetragonal, single crystal, VSM magnetometry).", "Measured: saturation moment per atom 0.328 μB (ThCr2Si2-type tetragonal, single crystal, 2 K, SQUID magnetization)."], "ground_state": {"method": "r²SCAN", "program": "dft", "energy_above_hull_meV_per_atom": 9}, "notes_on_the_results": {"notes": ["By their coarse meshes of k-points, the list's energies can be several meV off.", "The magnetic order is undecided, since the lowest states are too close to rank with confidence. One of them has opposed spins and no net moment, and the values are for another.", "This is the lowest state found from five collinear starts. The list's distances and energies, per Ce, are from rougher runs with fewer k-points, on the structure relaxed from parallel spins. With the full k-points, and relaxed only where that promised a gain, the best other state lies 0.1 meV per Ce higher. The list leaves out the state without moments, which lies at +187."]}}